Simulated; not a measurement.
{"formula": "NbPd2Pt3", "space_group": "P2_1/m", "property": "optical response and colour of a metal", "method": {"name": "r²SCAN", "program": "dft", "known_error": "In our tests on 21 metals, its reflectance near 633 nm missed the measured one by 4 percentage points in the median, but by 19 to 28 in copper, TiN and AuAl₂, and in an earlier test by 38 in VN."}, "notes": ["The spectrum is that of independent particles, without local fields or spin–orbit coupling. The free electrons' damping isn't calculated, but taken as 0.1 eV. The transitions between bands are smeared by 0.1 eV, and their lifetimes, which would smooth peaks and dips, are left out.", "A reflectance is a flat surface's at normal incidence, and the colour is that of its mirror reflection in daylight. They and ε are means over polarisations. The film is free-standing and has that mean ε, and the sunlight is AM1.5G. The sphere is far smaller than the wavelength, and a value for a range is a mean over photon energy.", "The lowest plasmon is taken as the first energy at which ε₁ rises through zero with an ε₂ under 2, or under 5 if that zero is sharp."], "values": {"unscreened_plasma_energy_of_free_electrons_eV": 3.96, "least_unscreened_plasma_energy_over_polarisations_eV": 3.61, "polarisation_of_plasmon_and_onset": "in the direction in which the crystal conducts best", "lowest_plasmon_eV": null, "interband_onset_eV": null, "reflectance_percent": {"450 nm": 62, "550 nm": 64, "633 nm": 64, "650 nm": 64}, "permittivity_at_633_nm": {"ε1": 0.42, "ε2": 40}, "interband_ε2": {"0.5 eV": 83, "0.75 eV": 60, "1 eV": 43, "1.25 eV": 40, "1.5 eV": 44, "2 eV": 39, "3 eV": 26, "5 eV": 6.8}, "colour_CIELAB": {"L*": 84, "a*": 0, "b*": 1, "C*": 1}, "sunlight_absorbed_by_an_opaque_piece_percent": 35, "daylight_through_a_10_nm_film_percent": 11, "width_of_hyperbolic_range_eV": 0.0, "absorption_of_a_small_sphere_in_water_um2_per_um3": {"400 to 700 nm": 8.4, "700 to 1350 nm": 3.1}, "mean_interband_ε2_from_800_to_2500_nm": 51}, "structure": {"cell": {"a": 5.614, "b": 3.913, "c": 8.387, "beta": 90.32}, "sites": [["Nb", "2e", 0.1304, 0.25, 0.2535], ["Pd", "2e", 0.1241, 0.25, 0.9187], ["Pd", "2e", 0.6257, 0.25, 0.5872], ["Pt", "2e", 0.1205, 0.25, 0.5858], ["Pt", "2e", 0.6319, 0.25, 0.9083], ["Pt", "2e", 0.6323, 0.25, 0.2475]], "relaxed_in": "r²SCAN", "starting_structure": "a calculated one from the Alexandria database"}, "ground_state": {"method": "r²SCAN", "program": "dft", "energy_above_hull_meV_per_atom": 14, "magnetic_order": "none"}, "notes_on_the_results": {"notes": ["The free electrons' plasma energy is 3.96 eV (4.4 nearly perpendicular to the ab plane, 3.8 at 4° from a and 3.6 along b). The plasmon is given for light polarised in the direction in which the crystal conducts best. That polarisation's ε₁ first rises through zero at 1.06 eV, but with an ε₂ of 43 that is too damped to count as a plasmon. That polarisation has no plasmon up to 24 eV.", "For light polarised in the direction in which the crystal conducts best, the ε₂ of the transitions between bands is already over 1 at 0.3 eV, the lowest energy that is looked at, so no onset is given.", "At 633 nm, by axis, ε is −2.4 + 37i at 14° from c, 1.6 + 44i along b and 2.0 + 39i at 14° from a.", "The absorption of a small sphere of it in water has no strong, clear peak between 0.5 and 5 eV, but rises to 74 μm² per μm³ by 5 eV. The sphere's plasmon needs ε₁ near −3.5 and a small ε₂.", "From 0.78 eV to 1.13 eV, ε₁ is negative for one polarisation and positive for another, and that is the widest of several such stretches. But to count as hyperbolic it has to be larger in size than ε₂ in both, and no such range is 0.05 eV wide. Within that stretch it comes nearest at 0.93 eV, where ε is −8.0 + 53i at 35° from c and 7.1 + 45i along b."]}, "run_times": {"this_property": ["r²SCAN single point with independent-particle optics (12 atoms, 320 k-points, 160-point k-mesh for the optics, 222 bands, k·p interpolation between the k-points): 75 s on 16 vCPUs (AMD EPYC)."]}}